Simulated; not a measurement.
{"formula": "Cd2Sn2AsP3", "space_group": "C2", "property": "shifts of the vibrations at Γ with pressure", "method": {"name": "harmonic modes at Γ, from force constants by displacements in r²SCAN+rVV10, in cells with 2% less and more volume, with the shape and atoms relaxed", "program": "The DFT code, with our own scripts for the modes and their slopes", "known_error": "In our tests on 14 insulators without moments, half of 62 measured slopes, all under 10 cm⁻¹ per GPa, were met within 0.4, and nine in ten within 1.1."}, "notes": ["A Grüneisen parameter is −d ln ν/d ln V, and a slope is that times the frequency over the bulk modulus, both at zero pressure and 0 K.", "In our tests, two codes' Grüneisen parameters differed by up to 0.15 for lines above 170 cm⁻¹, and mostly by up to 0.4 for those from 90 to 150, and none under 90 was compared. For a line near 90 cm⁻¹ that pressure softens fast, they were −5.9 and −4.4.", "Polar modes are taken at their transverse frequencies.", "The cell's angles change too, so the axes' changes needn't add up to the volume's.", "The values leave out spin–orbit coupling."], "caution": "The crystal's structure or ground state is in some doubt; see the notes after the results.", "values": {"highest_mode_slope_cm-1_per_GPa": 7.0, "highest_mode_gruneisen_parameter": 1.34, "least_gruneisen_parameter_of_modes_from_50_cm-1": -2.2, "modes": [{"frequency_cm-1": 52, "symmetry": "B", "allowed_in": "Raman and infrared", "gruneisen_parameter": -2.2, "slope_cm-1_per_GPa": -1.8, "kinetic_energy_and_motion": "Cd 65%, Sn 17%"}, {"frequency_cm-1": 54, "symmetry": "A", "allowed_in": "Raman and infrared", "gruneisen_parameter": -2.0, "slope_cm-1_per_GPa": -1.6, "kinetic_energy_and_motion": "Cd 68%"}, {"frequency_cm-1": 71, "symmetry": "B", "allowed_in": "Raman and infrared", "gruneisen_parameter": -0.2, "slope_cm-1_per_GPa": -0.2, "kinetic_energy_and_motion": "Cd 51%, Sn 37%"}, {"frequency_cm-1": 74, "symmetry": "A", "allowed_in": "Raman and infrared", "gruneisen_parameter": 0.0, "slope_cm-1_per_GPa": 0.0, "kinetic_energy_and_motion": "Cd 68%, Sn 22%"}, {"frequency_cm-1": 87, "symmetry": "B", "allowed_in": "Raman and infrared", "gruneisen_parameter": -0.2, "slope_cm-1_per_GPa": -0.2, "kinetic_energy_and_motion": "Sn 55%, Cd 24%"}, {"frequency_cm-1": 92, "symmetry": "A", "allowed_in": "Raman and infrared", "gruneisen_parameter": -0.1, "slope_cm-1_per_GPa": -0.1, "kinetic_energy_and_motion": "Sn 61%, Cd 27%"}, {"frequency_cm-1": 142, "symmetry": "A", "allowed_in": "Raman and infrared", "gruneisen_parameter": 1.3, "slope_cm-1_per_GPa": 2.8, "kinetic_energy_and_motion": "Cd 54%, Sn 39%"}, {"frequency_cm-1": 146, "symmetry": "B", "allowed_in": "Raman and infrared", "gruneisen_parameter": 1.4, "slope_cm-1_per_GPa": 3.1, "kinetic_energy_and_motion": "Sn 50%, Cd 47%"}, {"frequency_cm-1": 171, "symmetry": "A", "allowed_in": "Raman and infrared", "gruneisen_parameter": 0.95, "slope_cm-1_per_GPa": 2.5, "kinetic_energy_and_motion": "Sn 67%, Cd 29%"}, {"frequency_cm-1": 194, "symmetry": "B", "allowed_in": "Raman and infrared", "gruneisen_parameter": 1.52, "slope_cm-1_per_GPa": 4.5, "kinetic_energy_and_motion": "As 76%, Cd 22%"}, {"frequency_cm-1": 216, "symmetry": "A", "allowed_in": "Raman and infrared", "gruneisen_parameter": 1.33, "slope_cm-1_per_GPa": 4.4, "kinetic_energy_and_motion": "As 67%, Sn 27%"}, {"frequency_cm-1": 226, "symmetry": "B", "allowed_in": "Raman and infrared", "gruneisen_parameter": 1.31, "slope_cm-1_per_GPa": 4.5, "kinetic_energy_and_motion": "As 69%, Sn 27%"}, {"frequency_cm-1": 277, "symmetry": "A", "allowed_in": "Raman and infrared", "gruneisen_parameter": 1.58, "slope_cm-1_per_GPa": 6.7, "kinetic_energy_and_motion": "P 85%; stretches Cd–P"}, {"frequency_cm-1": 280, "symmetry": "B", "allowed_in": "Raman and infrared", "gruneisen_parameter": 1.34, "slope_cm-1_per_GPa": 5.8, "kinetic_energy_and_motion": "P 87%; stretches Cd–P"}, {"frequency_cm-1": 284, "symmetry": "B", "allowed_in": "Raman and infrared", "gruneisen_parameter": 1.36, "slope_cm-1_per_GPa": 6.0, "kinetic_energy_and_motion": "P 92%; stretches Cd–P"}, {"frequency_cm-1": 300, "symmetry": "A", "allowed_in": "Raman and infrared", "gruneisen_parameter": 1.34, "slope_cm-1_per_GPa": 6.2, "kinetic_energy_and_motion": "P 91%; stretches Sn–P and Cd–P"}, {"frequency_cm-1": 308, "symmetry": "B", "allowed_in": "Raman and infrared", "gruneisen_parameter": 1.44, "slope_cm-1_per_GPa": 6.8, "kinetic_energy_and_motion": "P 81%, Sn 16%; stretches Sn–P and Cd–P"}, {"frequency_cm-1": 328, "symmetry": "A", "allowed_in": "Raman and infrared", "gruneisen_parameter": 1.37, "slope_cm-1_per_GPa": 6.9, "kinetic_energy_and_motion": "P 86%; stretches Sn–P"}, {"frequency_cm-1": 329, "symmetry": "B", "allowed_in": "Raman and infrared", "gruneisen_parameter": 1.37, "slope_cm-1_per_GPa": 6.9, "kinetic_energy_and_motion": "P 95%; stretches Sn–P"}, {"frequency_cm-1": 332, "symmetry": "A", "allowed_in": "Raman and infrared", "gruneisen_parameter": 1.38, "slope_cm-1_per_GPa": 7.1, "kinetic_energy_and_motion": "P 87%; stretches Sn–P"}, {"frequency_cm-1": 342, "symmetry": "B", "allowed_in": "Raman and infrared", "gruneisen_parameter": 1.34, "slope_cm-1_per_GPa": 7.0, "kinetic_energy_and_motion": "P 86%; stretches Sn–P"}], "bulk_modulus_GPa": 65, "percent_change_of_axes_for_1_percent_of_volume": {"a": 0.34, "b": 0.33, "c": 0.32}}, "structure": {"cell": {"a": 13.079, "b": 5.939, "c": 5.977, "beta": 116.97}, "sites": [["Cd", "4c", 0.1297, 0, 0.8697], ["Sn", "4c", 0.1256, 0.511, 0.3785], ["As", "2a", 0, 0.2561, 0], ["P", "2b", 0, 0.751, 0.5], ["P", "4c", 0.2505, 0.2596, 0.7409]], "relaxed_in": "r²SCAN+rVV10", "starting_structure": "a calculated one from the Open Quantum Materials Database"}, "ground_state": {"method": "r²SCAN+rVV10", "program": "dft", "energy_above_hull_meV_per_atom": 2, "magnetic_order": "none"}, "notes_on_the_results": {"notes": ["A separate calculation of its harmonic spectrum, by frozen waves, found no imaginary mode at its own wavevectors.", "The remaining notes are on the crystal's structure and ground state.", "At its size, the gap in r²SCAN+rVV10 is typically 20 to 40% too narrow, by our tests, and can be under half the real one."]}, "run_times": {"this_property": ["r²SCAN+rVV10 relaxation in a fixed cell, 7 runs (8 atoms, 200 k-points): from 21 s (4 steps) to 37 s (5 steps) on 16 vCPUs, summing to 3.2 min.", "r²SCAN+rVV10 finite-difference Γ-point phonons with their ground state, 4 runs (8 atoms): from 3.0 min (200 k-points) to 15 min (720 k-points) on 16 vCPUs (Intel Xeon), summing to 40 min.", "Together these used 12 vCPU-hours."]}}